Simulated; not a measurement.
{"formula": "Cs2TlI3", "space_group": "Immm", "property": "effective masses", "method": {"name": "r²SCAN+rVV10 without spin–orbit coupling or phonons, as the bare bands' conductivity masses, averaged over each edge's carriers at 300 K", "program": "The DFT code and BoltzTraP2 26.3.1", "known_error": "Without spin–orbit coupling, masses in compounds of Tl, Pb, Bi, Po or At can be far off, and in our tests on two lead chalcogenides were about four times the measured ones or more."}, "notes": ["A carrier's mass is the harmonic mean over directions.", "The distance to the next band is the least at one k-point, among the states within 0.1 eV of the edge.", "Spin–orbit coupling on its heavy atoms can change the masses markedly.", "Values are capped at 50 mₑ. A heavier mass is only rough, and the interpolation's noise can make it far too light.", "Coordinates of k are in the reciprocal axes of the conventional cell.", "The remaining notes are on the crystal's structure and ground state.", "Without spin–orbit coupling, the gap in r²SCAN+rVV10 of a halide of Tl or Pb is typically about 10% too narrow.", "With spin–orbit coupling a gap in r²SCAN+rVV10 is usually too narrow, so it needn't be nearer the real one than the gap without."], "values": {"electron_mass_mₑ": 0.56, "electron_masses_by_direction_mₑ": {"along b": 0.2, "along a": 2.6, "along c": "over 50"}, "electron_density_of_states_mass_mₑ": 2.5, "effective_density_of_conduction_states_at_300_K_per_cm3": 9.9e+19, "conduction_bottom_at": "zone-boundary point k = (0.5, 0.5, 0)", "distance_to_the_next_conduction_band_eV": 0.04, "hole_mass_mₑ": 1.7, "hole_masses_by_direction_mₑ": {"along b": 0.59, "along a": 8.1, "along c": "over 50"}, "hole_density_of_states_mass_mₑ": 6.3, "effective_density_of_valence_states_at_300_K_per_cm3": 4e+20, "valence_top_at": "near k = (0.31, 0.5, 0.5)", "distance_to_the_next_valence_band_eV": 0.42}, "structure": {"cell": {"a": 5.222, "b": 7.447, "c": 15.826}, "sites": [["Cs", "4i", 0, 0, 0.329], ["Tl", "2a", 0, 0, 0], ["I", "2d", 0.5, 0, 0.5], ["I", "4j", 0.5, 0, 0.1502]], "relaxed_in": "r²SCAN+rVV10", "starting_structure": "a calculated one from the Alexandria database"}, "ground_state": {"method": "r²SCAN+rVV10", "program": "dft", "energy_above_hull_meV_per_atom": 51, "magnetic_order": "none"}, "notes_on_the_results": {"notes": ["Electrons, whose edge lies at the zone-boundary point k = (0.5, 0.5, 0): 0.20 mₑ along b, 2.56 along a and 73 along c, with a harmonic mean of 0.56. Their density-of-states mass, with all bands and valleys, is 2.49 mₑ. At the edge's own wavevector, the next band lies 0.93 eV higher. Among the states within 0.1 eV of the edge, that vertical distance falls to about 0.04 eV.", "The valence band comes within 0.02 eV of its top at the zone-boundary point k = (0.5, 0.5, 0) too.", "Holes, whose edge lies at a point near k = (0.31, 0.5, 0.5): 0.59 mₑ along b, 8.14 along a and 100 along c, with a harmonic mean of 1.65. Their band comes within 0.02 eV of that edge at the zone-boundary point k = (0.5, 0.5, 0), where the gap counts as direct. Their density-of-states mass, with all bands and valleys, is 6.32 mₑ. At the edge's own wavevector, the next band lies 0.57 eV lower. Among the states within 0.1 eV of the edge, that vertical distance falls to about 0.42 eV."]}, "run_times": {"this_property": ["r²SCAN+rVV10 single point with band energies, 2 runs (6 atoms, 36 k-points): 5 s (bands at 1 k-point) and 9 s (bands at 40 k-points) on 4 vCPUs (AMD EPYC).", "r²SCAN+rVV10 single point with band energies, 5 runs (6 atoms, 36 k-points): from 5 s (bands at 254 k-points) to 12 s (bands at 225 k-points) on 16 vCPUs, summing to 41 s.", "BoltzTraP2, band interpolation and Boltzmann transport (6 atoms, 5 bands, 743 irreducible k-points): 17 s on 4 vCPUs (AMD EPYC).", "Together these used 13 vCPU-minutes."]}}